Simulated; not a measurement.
{"formula": "Pt6SnTe2", "space_group": "I4mm", "property": "relaxed structure and formation energy", "method": {"name": "r²SCAN", "program": "our DFT code", "known_error": "On compounds other than oxides and halides in our tests, it missed measured formation enthalpies by 0.06 eV per atom and volumes by 1.6% on average. Its competing phases and elements may have used any of our builds. Put on one zero, their energies agreed within 0.13 meV per atom in nine of ten, but about one magnetic run in fifty ended in another state."}, "notes": ["A learned potential took the relaxation's first steps, and DFT finished it. No distortion of lower symmetry was looked for, except any that an order of spins or orbitals brings, so the crystal may be unstable against one.", "The values with spin–orbit coupling rest on a further run, with no atom moved. All the others leave it out. In our tests on six compounds, our DFT code and VASP differed by 0.01 eV per atom on average in the coupling's effect on the formation energy.", "The hull is built from a list of measured and predicted phases of these elements, in the same method. Most of those were relaxed by a learned potential and then loosely by DFT, which in a few left the potential's cell as it was.", "In our tests the cohesive energies of 22 transition metals missed by 0.4 eV per atom on average, and a compound carries its elements' errors in proportion.", "The states at the Fermi level are averaged over about 0.1 eV.", "A label such as Pt1 counts that element's sites, in the structure's order.", "The formation energy is relative to fcc Pt, grey Sn and trigonal Te.", "Our list of phases has no other structure of this formula, so none was compared."], "values": {"formation_energy_eV_per_atom": -0.228, "energy_above_hull_meV_per_atom": 116, "cohesive_energy_eV_per_atom": 4.88, "band_gap_eV": 0.0, "states_at_fermi_level_per_eV_per_atom": 0.32, "unenhanced_sommerfeld_coefficient_mJ_per_K2_per_mol_of_atoms": 0.76, "density_g_per_cm3": 14.89, "volume_Å3_per_atom": 19.13, "magnetic_order": "none", "formation_energy_with_spin_orbit_eV_per_atom": -0.176, "band_gap_with_spin_orbit_eV": 0.0, "states_at_fermi_level_with_spin_orbit_per_eV_per_atom": 0.36, "dimensions_of_bonding": 3, "is_polar": true, "nearest_neighbours_Å": {"Pt–Te": 2.53, "Pt–Sn": 2.81, "Pt–Pt": 2.84}, "neighbours": {"Pt1": "8 Pt (4 at 2.84 and 4 at 2.86 Å) and 4 Sn at 2.88 Å [cuboctahedron]", "Pt2": "5 Te (1 at 2.53 and 4 at 2.90 Å) and 4 Pt at 2.99 Å", "Pt3": "2 Te at 2.64 Å, 6 Pt (2 at 2.84 and 4 at 2.88 Å) and 2 Sn at 2.89 Å", "Pt4": "2 Te at 2.77 Å, 2 Sn at 2.81 Å and 8 Pt (2 at 2.86, 4 at 2.88 and 2 at 2.99 Å)", "Sn": "12 Pt (4 at 2.81, 4 at 2.88 and 4 at 2.89 Å) [cuboctahedron]", "Te1": "5 Pt (1 at 2.53 and 4 at 2.64 Å)", "Te2": "8 Pt (4 at 2.77 and 4 at 2.90 Å)"}, "lowest_mixture_of_other_formulas": [{"formula": "Pt3Sn", "space_group": "Pm-3m", "share_of_atoms": 0.444, "formation_energy_eV_per_atom": -0.393, "structure_is_from": "the Materials Project"}, {"formula": "PtTe", "space_group": "R-3m", "share_of_atoms": 0.444, "formation_energy_eV_per_atom": -0.381, "structure_is_from": "the Materials Project"}, {"formula": "Pt", "share_of_atoms": 0.111}], "energy_above_that_mixture_meV_per_atom": 116}, "structure": {"cell": {"a": 4.072, "c": 20.765}, "sites": [["Pt", "2a", 0, 0, 0], ["Pt", "2a", 0, 0, 0.2974], ["Pt", "4b", 0, 0.5, 0.0952], ["Pt", "4b", 0, 0.5, 0.403], ["Sn", "2a", 0, 0, 0.4964], ["Te", "2a", 0, 0, 0.1758], ["Te", "2a", 0, 0, 0.8126]], "relaxed_in": "r²SCAN", "before_relaxation": {"source": "a guess, made by putting other elements into another crystal's structure, and relaxing or resizing it with learned potentials", "space_group": "I4mm", "cell": {"a": 4.065, "c": 20.719}, "sites": [["Pt", "2a", 0, 0, 0], ["Pt", "2a", 0, 0, 0.3017], ["Pt", "4b", 0, 0.5, 0.0954], ["Pt", "4b", 0, 0.5, 0.404], ["Sn", "2a", 0, 0, 0.4993], ["Te", "2a", 0, 0, 0.1774], ["Te", "2a", 0, 0, 0.811]]}}, "notes_on_the_results": {"notes": ["Through its 5 Te, Pt2 shares edges with 8 Pt, and corners with 16 Pt (Pt–Te–Pt 126 to 167°). Through its 2 Te, Pt3 shares corners with 8 Pt (Pt–Te–Pt 66 to 129°). Through its 2 Te, Pt4 shares edges with 2 Pt, and corners with 10 Pt (Pt–Te–Pt 63 to 126°). That count leaves out Sn.", "The relaxed crystal is itself among the listed phases, one built by analogy with a form of Ni₆SnTe₂.", "No lower state came from starting with parallel spins."]}, "run_times": {"relaxation_and_ground_state": ["The learned potential PET-MAD, first guess at the structure, which DFT may not use (9 atoms): 8 s on 4 vCPUs (AMD EPYC).", "Our DFT code, r²SCAN single point, 5 runs (9 atoms): from 13 s (64 k-points, spin-polarised) to 27 s (243 k-points, spin-polarised, light settings) on 4 vCPUs (Intel Xeon), summing to 1.7 min.", "Our DFT code, r²SCAN relaxation (9 atoms, 243 k-points, 6 steps): 39 s on 4 vCPUs (Intel Xeon).", "Our DFT code, r²SCAN single point with band energies (9 atoms, 256 k-points, bands at 119 k-points): 72 s on 4 vCPUs (Intel Xeon).", "Our DFT code, r²SCAN single point with density of states (9 atoms, 147 k-points, 1,176-point k-mesh for the density of states): 35 s on 4 vCPUs (Intel Xeon).", "Our DFT code, r²SCAN+SOC single point with density of states (9 atoms, 147 k-points, 1,176-point k-mesh for the density of states): 44 s on 16 vCPUs (Intel Xeon).", "Together these used 29 vCPU-minutes."]}}